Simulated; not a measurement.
{"formula": "CmSbBr6", "space_group": "C2", "property": "refractive index and optical absorption", "method": {"name": "r²SCAN+rVV10 by independent particles, moved to HSE06's gap, without excitons, local fields, phonons or spin–orbit coupling", "program": "dft", "known_error": "We have no test on magnets, and in our tests on 54 other crystals with direct gaps over 1.2 eV, it missed the refractive index measured below the gap by 3% on average."}, "notes": ["Spin–orbit coupling, which is left out, narrows the band gap by an estimated 0.18 eV, and may move the onsets by as much.", "The onsets share the error of HSE06's gap. We have no test on such magnets, and in our tests on four magnetic dioxides of actinides HSE06 missed the measured gap by 0.3 eV on average.", "Coordinates of k are in the reciprocal axes of the conventional cell.", "The remaining notes are on the crystal's structure and ground state.", "Nearly all the compounds of Cm from which the hull is built are copies of like elements' compounds, so a missing competing phase is likelier than usual.", "The gap of a halide in r²SCAN+rVV10 is typically 25 to 35% too narrow, by our tests.", "With spin–orbit coupling a gap in r²SCAN+rVV10 is usually too narrow, so it needn't be nearer the real one than the gap without.", "r²SCAN+rVV10 can choose the wrong magnetic order, or give one to a crystal that really has none."], "caution": "The crystal's structure or ground state is in some doubt; see the notes after the results.", "structure": {"cell": {"a": 7.145, "b": 12.349, "c": 6.753, "beta": 110.49}, "sites": [["Cm", "2a", 0, 0, 0], ["Sb", "2a", 0, 0.3328, 0], ["Br", "4c", 0.2375, 0.169, 0.2575], ["Br", "4c", 0.2419, 0.3361, 0.7496], ["Br", "4c", 0.2495, 0.9938, 0.7479]], "relaxed_in": "r²SCAN+rVV10", "starting_structure": "a guess, made by putting other elements into another crystal's structure, with its cell estimated from like compounds, by learned potentials and a fit to DFT's volumes"}, "values": {"refractive_index_at_long_wavelengths": 2.1, "electronic_permittivity": 4.43, "refractive_index_at_589_nm": 2.2, "refractive_index_at_589_nm_by_polarisation": {"perpendicular to the ab plane": 2.16, "along a": 2.22, "along b": 2.22}, "birefringence_at_long_wavelengths": 0.053, "birefringence_at_589_nm": 0.063, "abbe_number": 16, "onset_of_direct_absorption_at_1_per_μm_eV": 3.9, "onset_above_band_gap_eV": 0.23, "onset_of_direct_absorption_at_10_per_μm_eV": 4.24, "direct_absorption_at_589_nm_per_μm": 0, "efficiency_of_an_ideal_solar_cell_0.5_μm_thick_by_direct_absorption_percent": 0.1}, "ground_state": {"method": "r²SCAN+rVV10", "program": "dft", "energy_above_hull_meV_per_atom": 36, "magnetic_order": "ferromagnetic", "kind_of_order_is_decided_in_this_method": false}, "notes_on_the_results": {"notes": ["Every transition is moved up by 0.85 eV, which makes the least direct gap 3.82 eV, as in HSE06. The band gap in HSE06 is 3.67 eV, and without a phonon or the flip of a spin nothing is absorbed between the two.", "The transition across r²SCAN+rVV10's least direct gap, at a point near k = (0.21, 0.08, 0.31), is forbidden or nearly so: its Kane energy 2|p|²/m is under 0.01 eV. The first transition at that point whose mean Kane energy is 1 eV or more lies 0.36 eV higher.", "The polarisations' onsets lie close together: their spread, from where one reaches 1 per μm to where all do, is 0.08 eV.", "Up to 11 eV, the mean ε₂, smoothed by 0.1 eV, has peaks of 8.5 at 4.6 eV, 8.1 at 6.2 eV, 3.5 at 8.3 eV and 4.2 at 10.1 eV.", "In a magnet one shift for all transitions is crude, and those within an ion's own shell, which colour many such crystals, are missing. Local fields would lower the index and the absorption most for light polarised perpendicular to its layers. In our tests on four layered semiconductors, that index less the one within the layers was 0.2 to 0.6 too high, so a large birefringence may be half the real one, and a small one many times too small or of the wrong sign. If p, d or f levels of Cm and Sb form a band edge, spin–orbit coupling mixes them, which can brighten a weak or forbidden transition, though not one that parity forbids. r²SCAN+rVV10 misplaces the f levels of Cm, so the transitions from or to them are unreliable.", "The remaining notes are on the crystal's structure and ground state.", "The magnetic order is undecided, since the lowest states are too close to rank with confidence."]}, "run_times": {"this_property": ["HSE06 single point with band energies (8 atoms, 3×3×3 k-mesh, bands at 9 k-points, spin-polarised): 4.1 min on 16 vCPUs (Intel Xeon).", "r²SCAN+rVV10 single point with independent-particle optics, 2 runs (8 atoms, 160 k-points, spin-polarised): 80 s (1 k-point for the optics, 32 empty bands) and 5.5 min (60 empty bands, k·p interpolation between the k-points) on 16 vCPUs (Intel Xeon).", "Together these used 2.9 vCPU-hours."]}}